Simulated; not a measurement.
{"formula": "LaAl(PO4)2", "space_group": "P-3", "property": "spin–orbit splittings at the band edges", "method": {"name": "r²SCAN with spin–orbit coupling", "program": "dft", "known_error": "In our tests on 11 semiconductors with no atom heavier than tellurium, r²SCAN's split-off energies were typically 5% under the measured ones (in Carrier and Wei, arXiv:cond-mat/0403409), while its gaps are usually too narrow, and its spin splittings have had only one test against measurement (Sakano et al., arXiv:1205.3005)."}, "notes": ["The bands, and so the gap, were made self-consistent with spin–orbit coupling, with no atom moved.", "The crystal has an inversion, which with time reversal keeps every level twofold, so no band's spins are split.", "The remaining notes are on the crystal's structure and ground state.", "The gap in r²SCAN is typically 20 to 30% too narrow, by our tests."], "structure": {"cell": {"a": 4.871, "c": 6.766}, "sites": [["La", "1a", 0, 0, 0], ["Al", "1b", 0, 0, 0.5], ["P", "2d", "1/3", "2/3", 0.2596], ["O", "2d", "1/3", "2/3", 0.0325], ["O", "6g", 0.0856, 0.3329, 0.3266]], "relaxed_in": "r²SCAN", "starting_structure": "a calculated one from the Alexandria database"}, "values": {"r²SCAN_gap_without_the_coupling_eV": 4.99, "r²SCAN_gap_with_the_coupling_eV": 4.92, "valence_top_at": "A", "conduction_bottom_at": "L", "valence_spin_splitting_meV": 0, "valence_spin_splitting_coefficient_α_eV_Å": 0, "conduction_spin_splitting_meV": 0, "conduction_spin_splitting_coefficient_α_eV_Å": 0}, "ground_state": {"method": "r²SCAN", "program": "dft", "energy_above_hull_meV_per_atom": 24, "magnetic_order": "none"}, "notes_on_the_results": {"notes": ["Without the coupling, neither edge is a threefold level that lies clear of the other bands, so no split-off energy is given."]}, "run_times": {"this_property": ["r²SCAN+SOC single point with band energies (12 atoms, 81 k-points, with a search for the band edges over many further k-points): 7 s on 16 vCPUs (AMD EPYC)."]}}